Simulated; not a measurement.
{"formula": "Eu2IrGa3", "space_group": "P6_3/mmc", "property": "altermagnetism and spin splitting", "method": {"name": "r²SCAN", "program": "dft", "known_error": "Its classing of a given order agreed with a second analysis for all 137 antiferromagnets in our tests, so it is as sure as the calculated order and structure."}, "notes": ["The values leave out spin–orbit coupling.", "The remaining notes are on the crystal's structure and ground state.", "r²SCAN puts Eu's filled 4f levels too high, which narrows the gap of a compound of divalent Eu or closes it, and its volume can be 5% too small.", "r²SCAN can choose the wrong magnetic order in a metal."], "caution": "Some of these results are doubtful; see the notes after them.", "structure": {"cell": {"a": 5.634, "c": 8.651}, "sites": [["Eu", "4f", "1/3", "2/3", 0.0526], ["Ir", "2a", 0, 0, 0], ["Ga", "6h", 0.8406, 0.6812, 0.25]], "relaxed_in": "r²SCAN", "starting_structure": "a measured one from the Crystallography Open Database"}, "values": {"is_altermagnet": false, "largest_spin_moment_within_a_sphere_μB": 6.78, "best_other_order_less_best_altermagnet_meV_per_magnetic_atom": -1.9}, "ground_state": {"method": "r²SCAN", "program": "dft", "energy_above_hull_meV_per_atom": 0, "magnetic_order": "antiferromagnetic", "kind_of_order_is_decided_in_this_method": false}, "notes_on_the_results": {"notes": ["In the calculated order, spins are opposed in 2/3 of the Eu–Eu pairs at 3.38 Å and in none at 3.41 Å. The real crystal's pattern can be another.", "It isn't an altermagnet, since a translation takes one spin's atoms to the other's, which makes the two spins' bands the same at every k-point. Of the orders that were searched, the best altermagnet lies within 4 meV per Eu of it, which is too close to rank. That compares the best order of each sort on the structure and k-points of the search's rougher runs, and so leaves out what each gains by relaxing.", "The remaining notes are on the crystal's structure and ground state.", "The magnetic order is undecided, since the lowest states are too close to rank with confidence.", "Spin–orbit coupling takes the ground state's density of states at the Fermi level from 0.81 to 0.99 per eV per atom. So large a change may come from a sharp peak, and is then unreliable."]}}